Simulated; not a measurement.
{"formula": "TaCl4F", "space_group": "I-4", "property": "relaxed structure and formation energy", "method": {"name": "r²SCAN+rVV10", "program": "dft", "known_error": "On crystals of molecules or chains in our tests, it missed measured formation enthalpies by 0.07 eV per atom and volumes by 3% on average. Its competing phases and elements may have used any of our builds. Put on one zero, their energies agreed within 0.13 meV per atom in nine of ten, but about one magnetic run in fifty ended in another state."}, "notes": ["A learned potential took the relaxation's first steps, and DFT finished it. No distortion of lower symmetry was looked for, except any that an order of spins or orbitals brings, so the crystal may be unstable against one.", "The values with spin–orbit coupling rest on a further run, with no atom moved. All the others leave it out.", "The hull is built from a list of measured and predicted phases of these elements, in the same method. Most of those were relaxed by a learned potential and then loosely by DFT, which in a few left the potential's cell as it was.", "In our tests the cohesive energies of 22 transition metals missed by 0.4 eV per atom on average, and a compound carries its elements' errors in proportion.", "The cohesive energy is relative to free atoms, and not to free molecules.", "A label such as Cl1 counts that element's sites, in the structure's order.", "The formation energy is relative to bcc Ta, Cl₂ molecules and F₂ molecules.", "Another structure of this formula may hold other molecules, as an isomer does, and then isn't a form of the same compound.", "In a crystal of molecules, the gap in r²SCAN+rVV10 was typically 35 to 45% narrower than by G₀W₀ in our tests."], "caution": "Some of these results are doubtful; see the notes after them.", "structure": {"cell": {"a": 12.496, "c": 7.98}, "sites": [["Ta", "8g", 0.0475, 0.227, 0.0314], ["Cl", "8g", 0.0368, 0.2336, 0.743], ["Cl", "8g", 0.042, 0.1701, 0.3066], ["Cl", "8g", 0.0604, 0.6299, 0.0709], ["Cl", "8g", 0.1921, 0.7085, 0.4519], ["F", "8g", 0.0825, 0.8751, 0.0085]], "relaxed_in": "r²SCAN+rVV10", "before_relaxation": {"source": "a calculated one from the Materials Project", "space_group": "I-4", "cell": {"a": 12.804, "c": 8.209}, "sites": [["Ta", "8g", 0.0453, 0.2237, 0.0273], ["Cl", "8g", 0.0384, 0.2256, 0.7463], ["Cl", "8g", 0.0391, 0.1725, 0.2968], ["Cl", "8g", 0.0617, 0.6372, 0.06], ["Cl", "8g", 0.1938, 0.7007, 0.4554], ["F", "8g", 0.0821, 0.8768, 0.0052]]}}, "values": {"formation_energy_eV_per_atom": -2.03, "energy_above_hull_meV_per_atom": 0, "cohesive_energy_eV_per_atom": 4.44, "band_gap_eV": 3.44, "gap_is_direct": false, "least_direct_gap_eV": 3.46, "density_g_per_cm3": 3.64, "volume_Å3_per_atom": 25.96, "magnetic_order": "none", "formation_energy_with_spin_orbit_eV_per_atom": -2.028, "band_gap_with_spin_orbit_eV": 3.35, "least_direct_gap_with_spin_orbit_eV": 3.35, "dimensions_of_bonding": 0, "is_polar": false, "nearest_neighbours_Å": {"Ta–F": 2.07, "Ta–Cl": 2.25}, "neighbours": {"Ta": "2 F at 2.07 Å and 4 Cl (1 at 2.25, 1 at 2.26 and 2 at 2.31 Å) [TaF₂Cl₄ octahedron, angles 79 to 100°]", "Cl1": "1 Ta at 2.31 Å", "Cl2": "1 Ta at 2.31 Å", "Cl3": "1 Ta at 2.26 Å", "Cl4": "1 Ta at 2.25 Å", "F": "2 Ta at 2.07 Å (169° apart)"}, "lowest_mixture_of_other_formulas": [{"formula": "TaCl5", "space_group": "C2/m", "share_of_atoms": 0.8, "formation_energy_eV_per_atom": -1.654, "structure_is_from": "the Materials Project"}, {"formula": "TaF5", "space_group": "C2/m", "share_of_atoms": 0.2, "formation_energy_eV_per_atom": -3.488, "structure_is_from": "the Materials Project"}], "energy_above_that_mixture_meV_per_atom": -9}, "measured": ["Measured at an unlisted temperature: a = 12.710 Å and c = 7.840 Å (Preiss, Zeitschrift für anorganische und allgemeine Chemie 346, 272, 1966; COD 1538494). The relaxed volume is 1.6% smaller. In the measured cell, the relaxed fractional coordinates put the farthest atom 0.56 Å from its measured place.", "Measured: density 3.57 g/cm³ (tetragonal, calculated from X-ray cell).", "Measured: volume 26.39 Å³/atom (diffraction)."], "notes_on_the_results": {"notes": ["Through its 4 Cl and 2 F, Ta shares corners with 2 Ta (Ta–F–Ta 169°).", "The strongest bonds, judged by their lengths, form separate Ta₄Cl₁₆F₄ groups, and the shortest contact between those is Cl–Cl at 3.49 Å.", "Another structure of this formula, one built by analogy with a form of NbCl₄F, in space group P-1, lies 1 meV per atom below the crystal, which counts as a tie, and has nearly the same volume.", "No moments survive from a start with parallel spins.", "The band gap is indirect, from a point near k = (0.34, 0.1, 0.44) to a point near k = (0, 0, 0.56). At their nearest, the two edges' k-points lie 0.20 Å⁻¹ apart. The least direct gap lies at a point near k = (0.08, 0, 0.41). Here k is in the reciprocal axes of the conventional cell."]}, "run_times": {"relaxation_and_ground_state": ["The learned potential PET-MAD, first guess at the structure, which DFT may not use (24 atoms): 12 s on 4 vCPUs (AMD EPYC).", "r²SCAN+rVV10 single point (24 atoms, 3×3×3 k-mesh, spin-polarised): 8 s on 16 vCPUs (AMD EPYC).", "r²SCAN+rVV10 single point (24 atoms, 3×3×3 k-mesh): 29 s on 4 vCPUs (Intel Xeon).", "r²SCAN+rVV10 relaxation, 2 runs (24 atoms): 15 s (81 k-points, 2 steps) and 17 s (3×3×3 k-mesh, 8 steps) on 16 vCPUs.", "r²SCAN+rVV10 single point with band energies, 4 runs (24 atoms, 3×3×3 k-mesh): from 10 s (bands at 28 k-points) to 47 s (bands at 68 k-points) on 16 vCPUs, summing to 1.8 min.", "r²SCAN+rVV10+SOC single point with band energies (24 atoms, 3×3×3 k-mesh, bands at 11 k-points): 17 s on 16 vCPUs (AMD EPYC).", "Together these used 47 vCPU-minutes."]}}